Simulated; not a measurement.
{"formula": "C11H10F2O2", "space_group": "P-1", "property": "spin–orbit splittings at the band edges", "method": {"name": "r²SCAN with spin–orbit coupling", "program": "dft", "known_error": "In our tests on 11 semiconductors with no atom heavier than tellurium, r²SCAN's split-off energies were typically 5% under the measured ones (in Carrier and Wei, arXiv:cond-mat/0403409), while its gaps are usually too narrow, and its spin splittings have had only one test against measurement (Sakano et al., arXiv:1205.3005)."}, "notes": ["The bands, and so the gap, were made self-consistent with spin–orbit coupling, with no atom moved.", "The crystal has an inversion, which with time reversal keeps every level twofold, so no band's spins are split.", "Coordinates of k are in the reciprocal axes of the conventional cell.", "The remaining notes are on the crystal's structure and ground state.", "In a crystal of molecules, the gap in r²SCAN+rVV10 was typically 35 to 45% narrower than by G₀W₀ in our tests."], "values": {"r²SCAN_gap_without_the_coupling_eV": 2.61, "r²SCAN_gap_with_the_coupling_eV": 2.62, "valence_top_at": "near k = (0.5, 0.5, 0.46)", "conduction_bottom_at": "near k = (0.01, 0.47, 0.39)", "valence_spin_splitting_meV": 0, "valence_spin_splitting_coefficient_α_eV_Å": 0, "conduction_spin_splitting_meV": 0, "conduction_spin_splitting_coefficient_α_eV_Å": 0}, "structure": {"cell": {"a": 4.716, "b": 7.275, "c": 13.895, "alpha": 90.05, "beta": 79.92, "gamma": 80.69}, "sites": [["C", "2i", 0.0505, 0.2364, 0.0847], ["C", "2i", -0.0219, 0.1592, 0.6493], ["C", "2i", 0.1506, 0.2857, 0.1643], ["C", "2i", 0.1411, 0.2642, 0.5676], ["C", "2i", 0.1877, 0.6451, 0.95], ["C", "2i", 0.1883, 0.0414, 0.7023], ["C", "2i", 0.2757, 0.1091, 0.7847], ["C", "2i", 0.3176, 0.8626, 0.6686], ["C", "2i", 0.3778, 0.1744, 0.2066], ["C", "2i", 0.4698, 0.2426, 0.288], ["C", "2i", 0.5152, 0.9956, 0.1707], ["H", "2i", -0.0128, 0.3541, 0.5313], ["H", "2i", 0.0516, 0.4188, 0.2005], ["H", "2i", 0.1551, 0.9271, 0.3816], ["H", "2i", 0.1698, 0.742, 0.2984], ["H", "2i", 0.1358, 0.106, 0.0443], ["H", "2i", 0.1784, 0.2474, 0.814], ["H", "2i", 0.2782, 0.3502, 0.5967], ["H", "2i", 0.2818, 0.1664, 0.513], ["H", "2i", 0.45, 0.9372, 0.108], ["H", "2i", 0.4321, 0.6284, 0.0482], ["O", "2i", 0.265, 0.7159, 0.0271], ["O", "2i", 0.3093, 0.4925, 0.9114], ["F", "2i", 0.2361, 0.7861, 0.5918], ["F", "2i", 0.3551, 0.4134, 0.3257]], "relaxed_in": "r²SCAN+rVV10", "starting_structure": "a measured one from the Crystallography Open Database"}, "ground_state": {"method": "r²SCAN+rVV10", "program": "dft", "energy_above_hull_meV_per_atom": 220, "magnetic_order": "none"}, "notes_on_the_results": {"notes": ["Without the coupling, neither edge is a threefold level that lies clear of the other bands, so no split-off energy is given.", "The remaining notes are on the crystal's structure and ground state.", "Its volume ends 10% smaller and its cell's c ends 8% shorter than in the measured structure from which it began. The calculation leaves out thermal and zero-point expansion."]}, "run_times": {"this_property": ["r²SCAN single point, 2 runs (50 atoms): 14 s (24 k-points) and 31 s (96 k-points) on 16 vCPUs (Intel Xeon).", "r²SCAN single point with band energies, 3 runs (50 atoms, 24 k-points): from 12 s (bands at 45 k-points) to 82 s (bands at 126 k-points) on 16 vCPUs (Intel Xeon), summing to 2.1 min.", "r²SCAN+SOC single point with band energies (50 atoms, 24 k-points, with a search for the band edges over many further k-points): 52 s on 16 vCPUs (Intel Xeon).", "Together these used 59 vCPU-minutes."]}}